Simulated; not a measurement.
{"formula": "AlB12C2", "space_group": "Cm", "property": "lattice thermal conductivity", "of": {"temperature_K": 300}, "method": {"name": "the phonons' Boltzmann equation with three-phonon, four-phonon and isotope scattering but none by spins, and wave-like tunnelling between branches, on forces from r²SCAN", "program": "The DFT code, phono3py 4.13 and FourPhonon 1.3, with our own scripts for the force constants", "known_error": "In our test of r²SCAN near 300 K on 44 crystals that are bonded in three dimensions, it lay typically 13% above single crystals' measured values and 50% above polycrystals', and one in ten was off by a factor of 2. None of those was a metal or a magnet, or held hydrogen."}, "notes": ["The conductivity is a mean over directions, for the perfect lattice as it is at 0 K, whether or not that survives to this temperature.", "The forces are those of the antiferromagnetic state that was calculated, at 0 K. Heat that the spins carry is left out, and so is their scattering of phonons. That scattering would lower the lattice's part, above all where the spins are disordered. In our test at 300 K, MnF₂, MnO and MnTe, and NiO and Fe₂O₃ with a U, came out at 0.7 to 1.4 times their measured conductivities, but Cr₂O₃ at 3.4 times.", "The strongest bonds set the cubic forces' share, which says little of a loosely held atom.", "The carriers' medians are weighted by the heat that each mode carries, and that of the free path needn't be the product of the other two. These medians follow whichever modes still carry the heat, so more scattering can raise them.", "Branches are counted from the lowest at each wavevector.", "The phonons' mesh has 490 wavevectors, and a listed mode's share of the heat is that of all its equivalent wavevectors together. The modes nearest Γ also stand for the longer waves that the mesh misses, so their shares, and those of the lowest frequencies, depend on the mesh.", "Tunnelling between branches is in the conductivity, and is left out of the shares of the heat and of the medians.", "The grains' walls are taken to scatter every phonon. The values by axis within one grain include tunnelling.", "The crystal is taken as perfectly ordered, and any mixing of its elements on one kind of site, as in a solid solution, would usually lower the conductivity, and greatly if their masses differ widely.", "The heat capacity and the diffusivity too are the vibrations' alone.", "Wavevectors q are in the reciprocal axes of the conventional cell.", "The remaining notes are on the crystal's structure and ground state.", "r²SCAN can choose the wrong magnetic order, or give one to a crystal that really has none."], "caution": "Some of these results are doubtful; see the notes after them.", "structure": {"cell": {"a": 9.069, "b": 5.619, "c": 5.238, "beta": 120.59}, "sites": [["Al", "2a", 0, 0, 0], ["B", "2a", 0.2217, 0, 0.9607], ["B", "2a", 0.4064, 0, 0.6266], ["B", "2a", 0.4152, 0, 0.9626], ["B", "2a", 0.6026, 0, 0.6141], ["B", "4b", 0.0729, 0.3374, 0.2889], ["B", "4b", 0.2487, 0.1628, 0.3082], ["B", "4b", 0.3444, 0.2561, 0.0981], ["B", "4b", 0.47, 0.2593, 0.4977], ["C", "2a", 0.0351, 0, 0.6713], ["C", "2a", 0.7712, 0, 0.9207]], "relaxed_in": "r²SCAN", "starting_structure": "a guess, made by putting other elements into another crystal's structure, and relaxing or resizing it with learned potentials"}, "values": {"conductivity_W_per_m_K": 43, "conductivity_by_axis_W_per_m_K": {"a": 40, "b": 45, "c": 38}, "principal_conductivities_W_per_m_K": [37, 45, 45], "isotopically_pure_conductivity_W_per_m_K": 45, "conductivity_in_100_nm_grains_W_per_m_K": 17, "conductivity_by_axis_within_one_100_nm_grain_W_per_m_K": {"a": 16, "b": 18, "c": 15}, "frequency_below_which_heat_is_carried_in_100_nm_grains_cm-1": {"50%": 248, "90%": 453}, "percent_of_heat_by_the_lowest_three_branches_in_100_nm_grains": 57, "lattice_thermal_diffusivity_mm2_per_s": 17, "isochoric_heat_capacity_MJ_per_m3_K": 2.46, "heat_carriers": {"median_free_path_nm": 220, "median_speed_km_per_s": 8.3, "median_lifetime_ps": 26, "percent_of_heat_capacity_that_carries_half_the_heat": 0.39}, "frequency_below_which_heat_is_carried_cm-1": {"50%": 124, "90%": 344}, "percent_of_heat_by_frequency_cm-1": {"0 to 100": 25, "100 to 150": 34, "150 to 200": 15, "200 to 250": 4, "250 to 300": 6, "300 to 350": 7, "350 to 400": 3, "400 to 450": 2, "over 450": 4}, "percent_of_heat_by_branch": {"1": 21, "2": 33, "3": 26, "4": 6, "5": 5, "6": 2, "7 to 45": 7}, "modes_that_carry_the_most_heat": [{"branch": 2, "at": "q = (0, 1/7, 0)", "equivalent_wavevectors": 2, "frequency_cm-1": 81, "speed_km_per_s": 9.4, "lifetime_ps": 110, "percent_of_heat": 6.0}, {"branch": 2, "at": "q = (1/5, 0, 0)", "equivalent_wavevectors": 2, "frequency_cm-1": 78, "speed_km_per_s": 8.9, "lifetime_ps": 98, "percent_of_heat": 4.5}, {"branch": 3, "at": "q = (1/5, 0, 0)", "equivalent_wavevectors": 2, "frequency_cm-1": 121, "speed_km_per_s": 14, "lifetime_ps": 39, "percent_of_heat": 4.5}, {"branch": 3, "at": "q = (0, 0, 1/7)", "equivalent_wavevectors": 2, "frequency_cm-1": 149, "speed_km_per_s": 14, "lifetime_ps": 36, "percent_of_heat": 4.1}, {"branch": 3, "at": "q = (1/5, 0, −1/7)", "equivalent_wavevectors": 2, "frequency_cm-1": 124, "speed_km_per_s": 12, "lifetime_ps": 36, "percent_of_heat": 3.6}, {"branch": 1, "at": "q = (0, 1/7, 0)", "equivalent_wavevectors": 2, "frequency_cm-1": 67, "speed_km_per_s": 7.8, "lifetime_ps": 93, "percent_of_heat": 3.5}, {"branch": 2, "at": "q = (1/5, 0, −1/7)", "equivalent_wavevectors": 2, "frequency_cm-1": 84, "speed_km_per_s": 8.8, "lifetime_ps": 60, "percent_of_heat": 3.1}, {"branch": 3, "at": "q = (0, 1/7, 0)", "equivalent_wavevectors": 2, "frequency_cm-1": 122, "speed_km_per_s": 13, "lifetime_ps": 28, "percent_of_heat": 3.0}], "heat_capacity_weighted_anharmonic_linewidth_percent_of_frequency": 0.45, "cubic_forces_at_classical_thermal_displacements_percent_of_harmonic": 12, "four_phonon_percent_of_heat_carrying_phonons_scattering": 2, "tunnelling_percent_of_conductivity": 1}, "ground_state": {"method": "r²SCAN", "program": "dft", "energy_above_hull_meV_per_atom": 0, "magnetic_order": "antiferromagnetic"}, "notes_on_the_results": {"notes": ["The force constants were fitted to the forces in 70 randomly displaced supercells, without the long-range forces of Born charges, which couldn't be calculated.", "The direction of the lowest principal value lies 23° from c.", "The conductivity would be 3% higher without four-phonon scattering, and unchanged in the relaxation-time approximation.", "Our own correction for the longest sound waves, which phono3py's mesh samples poorly, gives 23% of the conductivity.", "By the fitted force constants, the lowest optical mode at Γ is 210 cm⁻¹, moving the atoms mostly along b, with 80% of its kinetic energy on Al and 16% on B; and the lowest mode of the waves that double the cell, at q = (0, 0, 1/2), is 182 cm⁻¹, moving the atoms mostly along b, with 89% of its kinetic energy on Al and 11% on B. A mode can be low because its atoms are heavy, so these shares needn't show which atom is held most loosely.", "A separate calculation of its harmonic spectrum, by frozen waves, found no imaginary mode at its own wavevectors.", "The remaining notes are on the crystal's structure and ground state.", "In r²SCAN, a gap as narrow as this crystal's is often half the real one, or less."]}, "run_times": {"this_property": ["Drawing of randomly displaced supercells: 4 s on 4 vCPUs (AMD EPYC).", "r²SCAN single point, 74 runs (spin-polarised): from 23 s (90 atoms, 25 k-points) to 2.1 min (150 atoms, 48 k-points) on 16 vCPUs (AMD EPYC), summing to 71 min.", "PBEsol single point (30 atoms, 48 k-points, spin-polarised): 16 s on 4 vCPUs (AMD EPYC).", "PBEsol single point (30 atoms, 405 k-points, spin-polarised): 40 s on 16 vCPUs (AMD EPYC).", "PBEsol relaxation (30 atoms, 192 k-points, spin-polarised, 6 steps): 25 s on 16 vCPUs (AMD EPYC).", "PBEsol single point with band energies (30 atoms, 405 k-points, bands at 287 k-points, spin-polarised): 44 s on 16 vCPUs (AMD EPYC).", "phono3py and FourPhonon, phonon Boltzmann transport with three-phonon scattering and randomly sampled four-phonon processes, after a fit of force constants to given forces (15 atoms, 490 three-phonon q-points): 11 min on 16 vCPUs (AMD EPYC).", "Together these used 22 vCPU-hours."]}}